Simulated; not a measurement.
{"formula": "Ga2TeS4", "space_group": "I4/m", "property": "point defect", "of": {"defect": "Br on S's site"}, "method": {"name": "HSE06 supercell at one k-point, with the atoms held where r²SCAN+rVV10 left them after a search in PBEsol, and corrected for its size", "program": "VASP 6.6.1, with our DFT code for the band gap and the permittivities, and pydefect 0.10.1 for the correction"}, "notes": ["Charges from +1 to −3 were calculated, in a supercell of 56 atoms whose images lie 11.9 Å apart. There, at one mean-value k-point, away from Γ, VASP relaxed 22 defect structures with PBEsol, and then, with r²SCAN+rVV10, the best at each charge that the defect held. A relaxation stops, often at its first step in the second functional, once it is predicted to gain under 4 meV more in the first or 8 meV in the second, and that gain is counted. One that runs out of steps may have up to 50 meV left. The size correction (after Kumagai and Oba) uses a static permittivity of 8 to 21 by axis.", "Only the nearest neighbours are listed, so longer bonds may be left out.", "The remaining notes are on the crystal's structure and ground state.", "The gap in r²SCAN+rVV10 is typically 20 to 30% too narrow, by our tests."], "caution": "Some of these results are doubtful; see the notes after them.", "values": {"host_band_gap_eV": 2.59, "stable_charges": [1, -1], "transition_levels": [{"charges": "+1/-1", "above_valence_band_eV": 1.6, "below_conduction_band_eV": 0.98}]}, "structure": {"cell": {"a": 7.246, "c": 6.138}, "sites": [["Ga", "4d", 0, 0.5, 0.25], ["Te", "2a", 0, 0, 0], ["S", "8h", 0.1662, 0.333, 0]], "relaxed_in": "r²SCAN+rVV10", "starting_structure": "a calculated one from the Alexandria database"}, "ground_state": {"method": "r²SCAN+rVV10", "program": "our DFT code", "energy_above_hull_meV_per_atom": 8, "magnetic_order": "none"}, "notes_on_the_results": {"notes": ["VASP then ran HSE06 on five of the defect's structures and on the perfect cell, with the atoms held. Those are the states that were stable in r²SCAN or might become so, and the hybrid hasn't tested any other charge. The valence-band top is the perfect cell's highest level, moved by r²SCAN's step from its k-point to the true top, and the gap of 2.6 eV is HSE06's by our DFT code. These values leave out spin–orbit coupling, which hardly changes the ground state's gap.", "As the Fermi level rises through the gap, the defect's charge goes from +1 to −1. (+1/−1) lies 1.60 eV above the valence-band top and 0.98 eV below the conduction-band bottom. It takes more than one electron at once (negative U), and there the charge 0 lies 0.31 eV higher.", "Counting from the valence-band top, the study from r²SCAN+rVV10's energies, in the same gap, has (+1/0) at 1.54 eV; (0/−1) at 1.56 eV; (−1/−2) at 2.57 eV. That study's energy at a charge of 0 isn't plain r²SCAN's, whose self-interaction tends to spread a carrier. The trapped electron's energy is taken from its orbital, as calculated in the same structure without that carrier. Not all of that study's levels are settled.", "At a charge of +1, it has 2 Ga at 2.52 Å, where S had 2 Ga at 2.30 Å and 1 Te at 2.70 Å (of which 1 Te is now 3.16 Å away), and lies 0.3 Å off the site. At a charge of −1, it has 2 Ga at 2.63 to 2.86 Å and 1 Te at 3.07 Å, where S had 2 Ga at 2.30 Å and 1 Te at 2.70 Å, and lies 1.1 Å off the site, and one Te atom has moved 1.1 Å towards the defect's site.", "With self-interaction taken out, the study in r²SCAN traps an electron 1.05 eV from the conduction-band bottom, at a charge of 0. Methods can differ by half an eV or more on such a carrier, even on one structure.", "HSE06 often makes so wide a gap too narrow, by a few tenths of an eV or, in the widest, by over 2 eV, so levels may lie further from one edge or both than is given, and one just inside the true gap may be missed."], "on_the_method": {"known_error": "Twenty donors' levels were 0.13 eV from measured ones on average, but the eight deeper than 0.1 eV were 0.3 off and the worst 1.2."}}, "run_times": {"this_property": ["Our DFT code, r²SCAN single point, 2 runs (7 atoms): 8 s (4×4×4 k-mesh) and 10 s (256 k-points) on 4 vCPUs (AMD EPYC).", "Our DFT code, r²SCAN single point with band energies, 4 runs (7 atoms, 4×4×4 k-mesh): from 7 s (bands at 36 k-points) to 12 s (bands at 79 k-points) on 4 vCPUs (AMD EPYC), summing to 35 s.", "Our DFT code, HSE06 single point with band energies (7 atoms, 4×4×4 k-mesh, bands at 4 k-points): 46 s on 16 vCPUs (AMD EPYC).", "Our DFT code, r²SCAN single point with band energies (7 atoms, 108 k-points, bands at 4 k-points): 7 s on 4 vCPUs (AMD EPYC).", "Our DFT code, r²SCAN DFPT Γ-point phonons, permittivity and Born charges with their ground state (7 atoms, 96 k-points, further k-points of its own for the field's response): 15 s on 16 vCPUs (AMD EPYC).", "pydefect, finite-size charge corrections, 44 runs: 2 to 4 s each on 4 vCPUs, summing to 1.8 min.", "Its runs, timed or not, include those on the perfect crystal, and the semilocal search for the defect's structures."]}}